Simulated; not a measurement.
{"formula": "Ba6Lu2Mo3O18", "space_group": "R-3m", "property": "relaxed structure and formation energy", "method": {"name": "r²SCAN", "program": "dft", "known_error": "On oxides and halides in our tests, it missed measured formation enthalpies by 0.07 eV per atom and volumes by 1% on average. Its competing phases and elements may have used any of our builds. Put on one zero, their energies agreed within 0.13 meV per atom in nine of ten, but about one magnetic run in fifty ended in another state."}, "notes": ["A learned potential took the relaxation's first steps, and DFT finished it. No distortion of lower symmetry was looked for, except any that an order of spins or orbitals brings, so the crystal may be unstable against one.", "The hull is built from a list of measured and predicted phases of these elements, in the same method. Most of those were relaxed by a learned potential and then loosely by DFT, which in a few left the potential's cell as it was.", "In our tests the cohesive energies of 22 transition metals missed by 0.4 eV per atom on average, and a compound carries its elements' errors in proportion.", "A label such as Ba1 counts that element's sites, in the structure's order.", "The formation energy is relative to bcc Ba, hcp Lu (ferromagnetic in r²SCAN, unlike the real metal; the moments lower that metal by about 25 meV per Lu atom), bcc Mo and O₂ molecules.", "Our list of phases has no other structure of this formula, so none was compared.", "The gap in r²SCAN is typically 20 to 30% too narrow, by our tests."], "structure": {"cell": {"a": 5.85, "c": 42.529}, "sites": [["Ba", "6c", 0, 0, 0.0871], ["Ba", "6c", 0, 0, 0.1887], ["Ba", "6c", 0, 0, 0.3638], ["Lu", "6c", 0, 0, 0.2753], ["Mo", "3a", 0, 0, 0], ["Mo", "6c", 0, 0, 0.4493], ["O", "18h", 0.1558, 0.8442, 0.4183], ["O", "18h", 0.1558, 0.8442, 0.9741], ["O", "18h", 0.1579, 0.8421, 0.5302]], "relaxed_in": "r²SCAN", "before_relaxation": {"source": "a guess, made by putting other elements into another crystal's structure, and relaxing or resizing it with learned potentials", "space_group": "R-3m", "cell": {"a": 5.839, "c": 42.573}, "sites": [["Ba", "6c", 0, 0, 0.087], ["Ba", "6c", 0, 0, 0.1885], ["Ba", "6c", 0, 0, 0.3635], ["Lu", "6c", 0, 0, 0.2753], ["Mo", "3a", 0, 0, 0], ["Mo", "6c", 0, 0, 0.4491], ["O", "18h", 0.1554, 0.8446, 0.4181], ["O", "18h", 0.1559, 0.8441, 0.9741], ["O", "18h", 0.1584, 0.8416, 0.5304]]}}, "values": {"formation_energy_eV_per_atom": -3.022, "energy_above_hull_meV_per_atom": 0, "cohesive_energy_eV_per_atom": 6.09, "band_gap_eV": 2.27, "gap_is_direct": false, "least_direct_gap_eV": 2.34, "density_g_per_cm3": 6.92, "volume_Å3_per_atom": 14.49, "magnetic_order": "none", "dimensions_of_bonding": 3, "is_polar": false, "nearest_neighbours_Å": {"Mo–O": 1.82, "Lu–O": 2.13, "Ba–O": 2.75}, "neighbours": {"Ba1 and Ba3": "12 O at 2.75 to 3.05 Å [BaO₁₂ cuboctahedron]", "Ba2": "12 O (3 at 2.84, 6 at 2.95 and 3 at 3.11 Å) [BaO₁₂ anticuboctahedron]", "Lu": "6 O (3 at 2.13 and 3 at 2.26 Å) [LuO₆ octahedron, angles 87 to 94°]", "Mo1": "6 O at 1.92 Å [MoO₆ octahedron]", "Mo2": "6 O (3 at 1.82 and 3 at 2.06 Å) [MoO₆ octahedron, uneven bonds, angles 83 to 99°]", "O1 and O2": "1 Mo at 1.92 to 2.06 Å, 1 Lu at 2.13 to 2.26 Å and 4 Ba at 2.80 to 3.11 Å", "O3": "1 Mo at 1.82 Å and 4 Ba (1 at 2.75, 1 at 2.84 and 2 at 2.95 Å)"}, "shortest_distances_of_other_pairs_Å": {"Ba–Lu": 3.57, "Ba–Mo": 3.59, "Ba–Ba": 3.86}, "lowest_mixture_of_other_formulas": [{"formula": "Ba3Lu2MoO9", "space_group": "P-3m1", "share_of_atoms": 0.517, "formation_energy_eV_per_atom": -3.208, "structure_is_from": "the Materials Project"}, {"formula": "Ba2MoO5", "space_group": "Pna2_1", "share_of_atoms": 0.276, "formation_energy_eV_per_atom": -2.823, "structure_is_by_analogy": true}, {"formula": "BaMoO4", "space_group": "I4_1/a", "share_of_atoms": 0.207, "formation_energy_eV_per_atom": -2.761, "structure_is_from": "the Materials Project"}], "energy_above_that_mixture_meV_per_atom": -13}, "notes_on_the_results": {"notes": ["Through its 12 O, Ba1 shares faces with 7 Ba, 3 Lu and 4 Mo, and corners with 9 Ba. Through its 12 O, Ba2 shares faces with 7 Ba, 1 Lu and 3 Mo, and corners with 9 Ba and 3 Mo. Through its 12 O, Ba3 shares faces with 6 Ba, 4 Lu and 4 Mo, and corners with 12 Ba. Through its 6 O, Lu shares faces with 8 Ba, and corners with 6 Mo. Through its 6 O, Mo1 shares faces with 8 Ba, and corners with 6 Lu. Through its 6 O, Mo2 shares faces with 7 Ba, and corners with 3 Ba and 3 Lu.", "The relaxed crystal is itself among the listed phases, one built by analogy with a form of Ba₆Lu₂W₃O₁₈.", "No moments survive from a start with parallel spins.", "The band gap is indirect, from Γ to the zone-boundary point k = (0.5, 0, 0.5). The least direct gap lies at Γ. Here k is in the reciprocal axes of the conventional cell."]}, "run_times": {"relaxation_and_ground_state": ["The learned potential PET-MAD, first guess at the structure, which DFT may not use (29 atoms): 13 s on 4 vCPUs (Intel Xeon).", "r²SCAN single point (29 atoms, 25 k-points, spin-polarised): 32 s on 4 vCPUs (Intel Xeon).", "r²SCAN single point (29 atoms, 100 k-points): 12 s on 16 vCPUs (Intel Xeon).", "r²SCAN relaxation (29 atoms, 25 k-points, 6 steps): 10 s on 16 vCPUs (Intel Xeon).", "r²SCAN single point with band energies, 2 runs (29 atoms, 25 k-points): 13 s (bands at 27 k-points) and 20 s (bands at 30 k-points) on 16 vCPUs (Intel Xeon).", "Together these used 18 vCPU-minutes."]}}